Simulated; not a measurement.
{"formula": "Ba2Sb3", "space_group": "P2_1/c", "property": "surface energy and band edges", "of": {"face": "(1 0 -1)", "termination": "Sb, with 4 Sb at 1.44 Å beneath it as cut"}, "method": {"name": "r²SCAN+rVV10 on a slab", "program": "dft"}, "notes": ["The cut isn't flat, but goes round some atoms.", "The slab is bare and stoichiometric. A learned potential (PET-OMat) chose its cut and starting positions, from which r²SCAN+rVV10 relaxed it, with its middle held.", "The values leave out spin–orbit coupling.", "The remaining notes are on the crystal's structure and ground state.", "Without spin–orbit coupling, a narrow gap in r²SCAN+rVV10 of a compound of Sb, Te, Hg or Tl can be too wide as well as too narrow."], "caution": "Some of these results are doubtful; see the notes after them.", "structure": {"cell": {"a": 6.969, "b": 13.516, "c": 15.881, "beta": 90.25}, "sites": [["Ba", "4e", 0.024, 0.2273, 0.2387], ["Ba", "4e", 0.2478, 0.6229, 0.0077], ["Ba", "4e", 0.2514, 0.126, 0.9922], ["Ba", "4e", 0.4731, 0.5246, 0.2446], ["Sb", "4e", 0.0007, 0.0205, 0.6683], ["Sb", "4e", 0.1024, 0.5484, 0.6581], ["Sb", "4e", 0.2416, 0.1162, 0.4197], ["Sb", "4e", 0.2599, 0.6336, 0.4287], ["Sb", "4e", 0.411, 0.7056, 0.6652], ["Sb", "4e", 0.4935, 0.2295, 0.6593]], "relaxed_in": "r²SCAN+rVV10", "starting_structure": "a calculated one from the Materials Project", "slab": {"atoms": 80, "thickness_A": 12.8, "surface_cell": {"a": 13.52, "b": 17.31, "gamma": 90.0}}}, "values": {"surface_energy_J_per_m2": null, "ionisation_energy_eV": null, "electron_affinity_eV": null}, "ground_state": {"method": "r²SCAN+rVV10", "program": "dft", "energy_above_hull_meV_per_atom": 0, "magnetic_order": "none"}, "notes_on_the_results": {"notes": ["More than 3.5 Å below the face, neighbouring atoms move 1.5 Å against each other as the slab relaxes, so it may no longer be a piece of this crystal. So its figures are unreliable, and none is given as a value.", "The cut breaks 14.5 Ba–Sb (3.51 to 3.98 Å) and 1.7 Sb–Sb (2.88 to 2.89 Å) bonds per nm², besides 0.9 Ba–Ba (4.43 to 4.45 Å) contacts, for the two new faces together."], "on_the_method": {"known_error": "None applies, since it gives no value."}}, "run_times": {"this_property": ["The learned potential PET-OMat, first guess at the structure, which DFT may not use (40 atoms): 9 s on 4 vCPUs (Intel Xeon).", "The learned potential PET-OMat, screening and relaxations of candidate slabs, 4 runs: from 97 s (at most 128 atoms, 1 face) to 7.1 min (at most 128 atoms, 13 faces) on 16 vCPUs (AMD EPYC), summing to 14 min.", "r²SCAN+rVV10 relaxation in a fixed cell, 11 runs (cell with vacuum): from 2.2 min (40 atoms, 8 k-points, 6 steps) to 11 min (80 atoms, 9 k-points, 6 steps) on 16 vCPUs, summing to 53 min.", "r²SCAN+rVV10 relaxation in a fixed cell, 2 runs (40 atoms, 8 k-points, cell with vacuum): 6 s (9 steps) and 6 s (7 steps) on one H100 GPU.", "r²SCAN+rVV10 relaxation in a fixed cell (160 atoms, 9 k-points, cell with vacuum, 14 steps): 27 min on 32 vCPUs (Intel Xeon).", "r²SCAN+rVV10 single point, 22 runs: from 24 s (40 atoms, 36 k-points) to 20 min (160 atoms, 9 k-points, cell with vacuum) on 16 vCPUs, summing to 85 min.", "r²SCAN+rVV10 single point, 2 runs (160 atoms, 16 k-points, cell with vacuum): 16 to 17 min each on 32 vCPUs (Intel Xeon).", "r²SCAN+rVV10 single point (40 atoms, 10 k-points, cell with vacuum): 3 s on one H100 GPU.", "r²SCAN+rVV10 single point with band energies, 5 runs: from 21 s (40 atoms, 12 k-points, bands at 1 k-point) to 14 min (120 atoms, 6 k-points, bands at 14 k-points, cell with vacuum) on 16 vCPUs (Intel Xeon), summing to 33 min.", "HSE06 single point with band energies (40 atoms, 4 k-points, bands at 6 k-points): 1.9 min on 32 vCPUs (Intel Xeon).", "HSE06 single point, 3 runs (cell with vacuum): from 7.3 min to 8.2 min (both of those: 40 atoms, 6 k-points) on 16 vCPUs (Intel Xeon), summing to 23 min.", "Together these used 88 vCPU-hours and 16 s of an H100.", "These runs were for 7 cuts of its faces together."]}}